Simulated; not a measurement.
{"formula": "YScIrZn", "space_group": "F-43m", "property": "Mössbauer parameters", "of": {"nucleus": "193Ir"}, "method": {"name": "r²SCAN", "program": "dft", "known_error": "In our tests its isomer shifts missed 7 measured ones by 0.12 mm/s on average, of a range of 2.5, but none was in an alloy."}, "notes": ["The parameters are for atoms at rest. They are calculated with harder PAW data than usual. Velocities are for the γ ray of 73 keV.", "The isomer shift is against Ir metal, from the density at the nucleus by a straight line that is fitted to the measured shifts of 7 sites. So few sites make the known error itself unsure, and five of them are complex ions, which we calculated in salts of our own choice.", "The values leave out spin–orbit coupling."], "values": {"sites": {"Ir": {"isomer_shift_mm_per_s": 1.76, "quadrupole_splitting_mm_per_s": 0}}}, "structure": {"cell": {"a": 6.745}, "sites": [["Y", "4a", 0, 0, 0], ["Sc", "4b", 0.5, 0.5, 0.5], ["Ir", "4c", 0.25, 0.25, 0.25], ["Zn", "4d", 0.75, 0.75, 0.75]], "relaxed_in": "r²SCAN", "starting_structure": "a calculated one from the Alexandria database"}, "ground_state": {"method": "r²SCAN", "program": "dft", "energy_above_hull_meV_per_atom": 85, "magnetic_order": "none"}, "notes_on_the_results": {"notes": ["By Löwdin's projections, Ir's d orbitals hold 8.17 electrons. These counts move charge from anions to cations, so they compare only between sites with like neighbours, and to about 0.03 electron."]}, "run_times": {"this_property": ["r²SCAN single point with electric field gradients, 2 runs (4 atoms, 800 eV cutoff): 49 s (17×17×17 k-mesh) and 2.1 min (24×24×24 k-mesh) on 4 vCPUs.", "r²SCAN single point (4 atoms, 14×14×14 k-mesh): 15 s on 4 vCPUs (AMD EPYC).", "Together these used 13 vCPU-minutes."]}}